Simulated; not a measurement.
{"formula": "FeGe2", "space_group": "I4/mcm", "property": "vacancy", "of": {"defect": "Fe vacancy", "charge": 0}, "method": {"name": "r²SCAN supercell, relaxed in a fixed cell", "program": "dft", "known_error": "In 25 pure metals the vacancy's energy was 0.3 eV from the measured one on average and up to 1.1 eV off; no alloy or metallic compound was checked, and of magnetic compounds only two oxides, whose O vacancies were 0.3 and 0.9 eV too high."}, "notes": ["It is in an antiferromagnetic supercell of 48 atoms that repeats every 9.7 Å.", "In the compound the chemical potential of Fe is at most its element's, and wherever it is lower, the vacancy costs less by as much.", "The remaining notes are on the crystal's structure and ground state.", "r²SCAN puts the magnetic metals Cr, Fe and Co too low in energy beside many of their compounds, so one that has been made can seem unstable, most of all where that element is among its competing phases.", "r²SCAN can give a metal moments that are too large, or that the real one lacks, and can choose the wrong order."], "values": {"formation_energy_with_its_atom_put_in_its_element_eV": 1.16, "the_same_with_no_atom_moved_eV": 1.37, "element_as": "ferromagnetic bcc Fe (space group Im-3m)", "change_of_net_moment_muB": 2.6}, "structure": {"cell": {"a": 5.911, "c": 4.918}, "sites": [["Fe", "4a", 0, 0, 0.25], ["Ge", "8h", 0.1546, 0.6546, 0]], "relaxed_in": "r²SCAN", "starting_structure": "a calculated one from the Materials Project"}, "ground_state": {"method": "r²SCAN", "program": "dft", "energy_above_hull_meV_per_atom": 130, "magnetic_order": "antiferromagnetic"}, "notes_on_the_results": {"notes": ["Relaxing moves the nearest atoms: 2 Fe by 0.04 Å inwards on average; 8 Ge by 0.01 Å inwards on average.", "A learned potential (PET-OMat) gave DFT its first guess, and found no other low minimum by pushing the atoms around this vacancy."]}, "run_times": {"this_property": ["The learned potential PET-OMat, relaxations of a supercell with a vacancy (47 atoms, 1 defect position): 28 s on 16 vCPUs (AMD EPYC).", "r²SCAN relaxation in a fixed cell, 2 runs (3×3×3 k-mesh, spin-polarised, 4 steps): 74 s (48 atoms) and 79 s (47 atoms) on 16 vCPUs (AMD EPYC).", "r²SCAN single point, 3 runs (spin-polarised): from 17 s (12 atoms, 864 k-points) to 3.9 min (47 atoms, 6×6×6 k-mesh) on 16 vCPUs (AMD EPYC), summing to 4.9 min.", "r²SCAN single point (12 atoms, 108 k-points, spin-polarised): 14 s on 4 vCPUs (AMD EPYC).", "Together these used 2.1 vCPU-hours.", "Its runs, timed or not, include those on the perfect crystal, but not any shared ones behind its element's energy."]}}